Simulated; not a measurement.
{"material": "amorphous La₀.₉B₀.₁O₁.₅ on 4H-SiC", "family": "amorphous insulators on GaN and silicon carbide", "design": {"channel": "4H-SiC", "host": "La", "guest": "B", "share": 0.1, "nitrogen": 0}, "what": "one cell of amorphous La₀.₉B₀.₁O₁.₅", "formula": "La34B4O57", "method": "Quenched from the melt with the learned potential PET-MAD, which also gave the vibrations, and relaxed with its cell in r²SCAN (our DFT code). The gap with vibrations is from one snapshot, so its difference from the gap at rest is noisy. A gap is at Γ. It passes over one filled level for every 20 anions, and up to as many empty ones that are spread over fewer than ten atoms. The optical permittivity is from r²SCAN in VASP.", "check_against_measurements": {"summary": "Barriers for holes were compared with 18 photoemission values from three groups, mostly of simple oxides on GaN. A change of insulator within one group's values was 0.63 eV off, against 1.03 eV for predicting no change, but among the metal oxides alone it was hardly better than predicting no change. Barriers for electrons failed the same check (1.6 eV off, no better than no change), and oxynitrides, the interface's own dipole and the other properties are unchecked.", "properties": {"barrier for holes": {"bar": "missed, with an error in a change of 0.63 eV, where 0.5 was allowed and predicting no change gives 1.03", "least_change_taken_as_resolved": "0.65 eV"}}, "failed": {"barrier for electrons": "an error in a change of 1.63 eV, against a bar of 0.50 and 1.60 for predicting no change"}}, "known_limit": "Against 12 measured cases on GaN and SiC, ten of this method's conduction edges were within about 0.8 eV, as often high as low. MgO's was about 3 eV too low, and that of an oxide of Al and Ti 1.5 eV too high. So a change in the barrier for electrons between insulators was no better than predicting none.", "caveats": ["By our own rule, a cell is partly crystallised if its cations' strongest Bragg peak is over half a perfect crystal's. Glassy ones have 0.15 to 0.4 of it, and some lie between.", "The hybrid's gaps of these glasses can miss those of real films by about 2 eV either way. Silica's is 9.9 eV against a measured 8.9 (Afanas'ev and Stesmans, 2000), and MgO's barriers on GaN are 2.3 eV for holes and 0.1 for electrons, against a measured 1.2 and 2.8 (Supardan and colleagues, 2019)."], "quench_ps": 13.8, "partly_crystallised": false, "density_g_cm3": 5.849, "optical_permittivity_zz": 3.997, "gap_ev": {"r2scan": 3.68, "hse06": 4.695, "dielectric_dependent_pbe0": 5.435, "dielectric_dependent_pbe0_with_vibrations": 5.144}, "cations": {"B": {"anions_around": 3.0, "median_bond_angstrom": 1.378}, "La": {"anions_around": 6.382, "median_bond_angstrom": 2.464}}, "largest_force_left_ev_angstrom": 0.041, "structure_from_learned_potential": {"lattice_angstrom": [[11.667, 0.0, 0.0], [0.0, 11.667, 0.0], [0.0, 0.0, 11.667]], "sites_fractional": [["O", 0.9407, 0.1623, 0.3251], ["B", 0.5946, 0.4801, 0.2152], ["La", 0.1697, 0.2115, 0.266], ["O", 0.8358, 0.3352, 0.9103], ["La", 0.0734, 0.0122, 0.9688], ["La", 0.8097, 0.1151, 0.4742], ["O", 0.9236, 0.9235, 0.0876], ["O", 0.8664, 0.9052, 0.4894], ["La", 0.3392, 0.962, 0.122], ["O", 0.6728, 0.4549, 0.2995], ["La", 0.4478, 0.6973, 0.6121], ["La", 0.934, 0.6828, 0.5044], ["La", 0.6659, 0.8668, 0.448], ["O", 0.0538, 0.203, 0.8864], ["O", 0.7391, 0.6694, 0.4566], ["La", 0.5681, 0.6897, 0.9908], ["O", 0.4707, 0.808, 0.441], ["La", 0.9724, 0.9388, 0.6579], ["La", 0.2941, 0.2079, 0.8775], ["O", 0.1057, 0.8319, 0.5064], ["O", 0.701, 0.8419, 0.2564], ["O", 0.2789, 0.0198, 0.9444], ["O", 0.3273, 0.2815, 0.6852], ["O", 0.8539, 0.4831, 0.1195], ["La", 0.7481, 0.9904, 0.1181], ["O", 0.6936, 0.8609, 0.9747], ["La", 0.0725, 0.9143, 0.3073], ["La", 0.98, 0.3653, 0.5236], ["La", 0.2548, 0.6789, 0.9939], ["O", 0.7998, 0.7113, 0.7358], ["O", 0.7227, 0.0906, 0.6676], ["La", 0.5297, 0.1777, 0.6337], ["O", 0.6342, 0.3629, 0.6992], ["La", 0.8509, 0.3267, 0.2609], ["La", 0.8664, 0.1772, 0.7985], ["O", 0.7, 0.1985, 0.1833], ["La", 0.4031, 0.6902, 0.2862], ["O", 0.4565, 0.5642, 0.4497], ["O", 0.411, 0.5598, 0.9653], ["La", 0.5291, 0.2296, 0.3042], ["O", 0.1505, 0.028, 0.1594], ["O", 0.2555, 0.7668, 0.637], ["O", 0.1809, 0.057, 0.4121], ["O", 0.9214, 0.5642, 0.9421], ["La", 0.0373, 0.3776, 0.9896], ["La", 0.1515, 0.5554, 0.7167], ["O", 0.3598, 0.0456, 0.5985], ["O", 0.3352, 0.3405, 0.2931], ["O", 0.587, 0.0723, 0.4411], ["O", 0.9648, 0.1523, 0.607], ["O", 0.1236, 0.5415, 0.5016], ["La", 0.3686, 0.9789, 0.4178], ["O", 0.6414, 0.5, 0.9177], ["La", 0.655, 0.2931, 0.0005], ["La", 0.3488, 0.4155, 0.1013], ["O", 0.1551, 0.2994, 0.4603], ["O", 0.1755, 0.5036, 0.9094], ["O", 0.2672, 0.8502, 0.2844], ["O", 0.9122, 0.4999, 0.3854], ["O", 0.9745, 0.452, 0.6972], ["O", 0.8991, 0.968, 0.8356], ["O", 0.5068, 0.3177, 0.4831], ["O", 0.4521, 0.3072, 0.9417], ["B", 0.692, 0.7111, 0.6878], ["La", 0.1825, 0.1474, 0.5929], ["O", 0.5708, 0.5931, 0.1908], ["La", 0.779, 0.6506, 0.2592], ["B", 0.146, 0.7795, 0.6022], ["La", 0.0916, 0.5445, 0.2969], ["O", 0.6369, 0.8095, 0.6535], ["La", 0.3267, 0.4117, 0.4932], ["O", 0.7847, 0.3109, 0.4673], ["O", 0.981, 0.7157, 0.3105], ["O", 0.0574, 0.7363, 0.6745], ["La", 0.7874, 0.4911, 0.788], ["O", 0.448, 0.7758, 0.8283], ["O", 0.7188, 0.1139, 0.938], ["La", 0.4763, 0.4529, 0.8051], ["O", 0.05, 0.3713, 0.202], ["O", 0.3958, 0.0957, 0.2515], ["O", 0.4809, 0.0673, 0.8001], ["La", 0.6494, 0.9637, 0.8137], ["O", 0.5448, 0.3906, 0.1582], ["O", 0.4155, 0.7748, 0.1], ["B", 0.8501, 0.564, 0.0363], ["O", 0.2521, 0.5893, 0.1778], ["O", 0.2206, 0.2768, 0.0515], ["La", 0.6458, 0.4637, 0.5054], ["O", 0.6321, 0.6067, 0.6787], ["O", 0.1075, 0.8075, 0.9472], ["La", 0.3314, 0.929, 0.7705], ["O", 0.1428, 0.0046, 0.7332], ["O", 0.7843, 0.6616, 0.0527], ["La", 0.9014, 0.7844, 0.9333], ["O", 0.3466, 0.5326, 0.669]]}, "structure_after_r2scan": {"lattice_angstrom": [[11.418, -0.143, -0.085], [-0.143, 11.858, 0.1], [-0.085, 0.1, 11.91]], "sites_fractional": [["O", 0.9522, 0.1977, 0.3468], ["B", 0.5916, 0.4814, 0.2095], ["La", 0.162, 0.2126, 0.2731], ["O", 0.834, 0.3228, 0.8829], ["La", 0.0612, 0.9986, 0.9863], ["La", 0.8203, 0.1232, 0.4849], ["O", 0.9071, 0.9111, 0.0986], ["O", 0.8911, 0.9341, 0.4838], ["La", 0.3283, 0.9629, 0.1346], ["O", 0.6727, 0.482, 0.2951], ["La", 0.4644, 0.7066, 0.616], ["La", 0.9575, 0.6536, 0.5184], ["La", 0.6814, 0.8749, 0.4503], ["O", 0.0499, 0.1895, 0.9129], ["O", 0.7615, 0.6847, 0.4596], ["La", 0.5601, 0.6839, 0.9896], ["O", 0.486, 0.815, 0.4454], ["La", 0.9733, 0.8965, 0.6693], ["La", 0.2707, 0.2144, 0.896], ["O", 0.1045, 0.8134, 0.5117], ["O", 0.6839, 0.8383, 0.2602], ["O", 0.2701, 0.0197, 0.9508], ["O", 0.2458, 0.3183, 0.7213], ["O", 0.8105, 0.4331, 0.084], ["La", 0.7321, 0.9853, 0.1163], ["O", 0.6904, 0.845, 0.976], ["La", 0.0642, 0.9106, 0.3277], ["La", 0.9852, 0.3643, 0.5032], ["La", 0.239, 0.6744, 0.9971], ["O", 0.838, 0.7084, 0.7162], ["O", 0.7285, 0.0853, 0.6699], ["La", 0.5483, 0.1781, 0.6306], ["O", 0.628, 0.3695, 0.6937], ["La", 0.834, 0.3343, 0.262], ["La", 0.8761, 0.1585, 0.7998], ["O", 0.6988, 0.1848, 0.1829], ["La", 0.4159, 0.7033, 0.2854], ["O", 0.4672, 0.5727, 0.4406], ["O", 0.3964, 0.5698, 0.9416], ["La", 0.5292, 0.2243, 0.3133], ["O", 0.1385, 0.0275, 0.1712], ["O", 0.2923, 0.8197, 0.6039], ["O", 0.174, 0.0531, 0.4224], ["O", 0.902, 0.5534, 0.9463], ["La", 0.0215, 0.3702, 0.9998], ["La", 0.1644, 0.5094, 0.7237], ["O", 0.3597, 0.076, 0.6054], ["O", 0.3377, 0.3419, 0.2883], ["O", 0.5929, 0.0769, 0.4521], ["O", 0.9611, 0.1911, 0.6157], ["O", 0.1364, 0.5348, 0.4736], ["La", 0.3634, 0.9737, 0.4389], ["O", 0.6382, 0.511, 0.9026], ["La", 0.6606, 0.2837, 0.9994], ["La", 0.3594, 0.4208, 0.1047], ["O", 0.1653, 0.2957, 0.4581], ["O", 0.152, 0.4992, 0.9164], ["O", 0.2713, 0.8502, 0.2944], ["O", 0.9065, 0.5029, 0.3768], ["O", 0.9604, 0.4886, 0.6506], ["O", 0.8935, 0.9454, 0.8373], ["O", 0.4988, 0.3201, 0.4851], ["O", 0.449, 0.3102, 0.9453], ["B", 0.7247, 0.712, 0.6726], ["La", 0.1723, 0.1523, 0.5973], ["O", 0.5389, 0.5792, 0.1747], ["La", 0.7847, 0.6673, 0.2689], ["B", 0.1786, 0.7804, 0.5977], ["La", 0.0913, 0.5536, 0.284], ["O", 0.6733, 0.8133, 0.6475], ["La", 0.3269, 0.4258, 0.4729], ["O", 0.7631, 0.3112, 0.4547], ["O", 0.9847, 0.718, 0.3095], ["O", 0.1246, 0.7162, 0.6816], ["La", 0.7907, 0.4855, 0.7775], ["O", 0.476, 0.8062, 0.801], ["O", 0.7206, 0.1029, 0.9471], ["La", 0.4747, 0.4483, 0.8028], ["O", 0.035, 0.382, 0.1992], ["O", 0.3982, 0.0852, 0.2669], ["O", 0.4932, 0.0681, 0.7956], ["La", 0.6492, 0.9496, 0.8117], ["O", 0.5595, 0.38, 0.1617], ["O", 0.4052, 0.7814, 0.0887], ["B", 0.8218, 0.5365, 0.0316], ["O", 0.2604, 0.5897, 0.1773], ["O", 0.2178, 0.2853, 0.0651], ["La", 0.6452, 0.4696, 0.4989], ["O", 0.657, 0.6126, 0.6639], ["O", 0.0894, 0.8004, 0.9654], ["La", 0.3343, 0.9457, 0.7729], ["O", 0.1283, 0.0008, 0.7275], ["O", 0.7714, 0.633, 0.0705], ["La", 0.8862, 0.7697, 0.951], ["O", 0.3565, 0.5422, 0.6619]]}, "run_times": ["r²SCAN and HSE06 on the channel's crystal in our DFT code (8 atoms): 8 s on 16 vCPUs (Intel Xeon).", "melt, quench and vibrations of the glass with PET-MAD, 6 runs (95 atoms): 831 to 1,087 s each on 4 vCPUs (Intel Xeon).", "r²SCAN relaxation of the glass in our DFT code, 6 runs (95 atoms): 222 to 723 s each on 16 vCPUs (AMD EPYC, Intel Xeon).", "levels of the glass in our DFT code, once with HSE06 and twice with dielectric-dependent PBE0, 6 runs (95 atoms): 248 to 465 s each on 16 vCPUs (AMD EPYC, Intel Xeon).", "melt and quench of the insulator on the channel with PET-MAD, 10 runs (265 atoms): 661 to 1,775 s each on 16 vCPUs (AMD EPYC, Intel Xeon).", "r²SCAN relaxation of the stack in our DFT code, 10 runs (361 atoms): 255 to 713 s each on 16 vCPUs (AMD EPYC, Intel Xeon)."]}